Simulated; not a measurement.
{"material": "amorphous Pb₅₀Ba₄₀Bi₁₀ oxide", "nominal_atomic_percent": {"Ba": 19.51, "Bi": 4.88, "O": 51.22, "Pb": 24.39}, "how_its_cells_were_made": "The learned potential PET-MAD-S 1.6 cooled 6 melts of about 100 atoms (starting temperature 3900 to 4500 K) at 86 to 98 K/ps, with its pressure corrected to DFT's, to 45% of their starting temperature, and then to 300 K in a few ps. VASP, in r²SCAN+rVV10 without spin, then relaxed each glass's atoms and volume at 0 K. Springs kept the hot anions from pairing. So fast a quench leaves more disorder than a real glass has, and the composition may really crystallise or unmix.", "cell": "Number 4 of 6. One cell's values scatter about the glass's.", "atoms_in_the_cell": {"Ba": 19, "Bi": 6, "O": 52, "Pb": 24}, "structure": {"method": "A learned potential's quench, last relaxed in r²SCAN+rVV10 by our DFT code.", "cubic_cell_side_angstrom": 13.382, "positions_angstrom": {"Ba": [[5.98, 0.2, 1.92], [11.74, 9.31, 8.76], [3.56, 13.18, 11.09], [9.46, 13.34, 5.06], [8.53, 3.72, 5.1], [6.03, 4.16, 1.75], [5.16, 2.7, 4.96], [8.4, 3.6, 8.76], [8.13, 7.12, 9.78], [6.39, 7.83, 0.01], [0.42, 10.39, 5.67], [3.79, 6.61, 3.82], [5.34, 5.67, 7.27], [2.32, 10.23, 9.01], [10.36, 12.92, 0.49], [12.59, 4.38, 4.41], [9.99, 6.27, 2.37], [10.98, 8.25, 12.66], [7.13, 0.46, 8.26]], "Bi": [[7.36, 6.97, 4.69], [9.09, 4.81, 12.47], [12.86, 0.76, 3.65], [11.34, 10.29, 2.55], [6.56, 11.37, 12.57], [13.33, 11.57, 12.01]], "O": [[5.23, 12.89, 12.92], [7.97, 12.34, 0.37], [3.56, 4.62, 5.68], [10.34, 5.54, 4.84], [5.67, 7.74, 5.6], [11.49, 8.23, 1.86], [8.55, 4.23, 2.51], [9.42, 0.76, 9.63], [4.33, 10.89, 10.47], [3.93, 7.7, 1.24], [2.53, 8.27, 5.5], [7.22, 2.12, 0.73], [0.53, 13.18, 5.16], [8.16, 5.74, 7.17], [0.6, 8.72, 7.78], [5.7, 10.26, 1.12], [4.8, 0.62, 9.15], [9.23, 1.89, 6.78], [9.82, 1.76, 12.48], [13.23, 9.96, 3.2], [10.93, 5.56, 13.33], [12.04, 7.08, 10.31], [3.76, 7.89, 8.28], [8.68, 11.96, 7.32], [5.33, 5.52, 13.01], [9.85, 4.95, 10.49], [12.45, 11.45, 7.65], [7.36, 3.6, 11.17], [5.71, 5.79, 9.84], [7.72, 1.43, 3.77], [3.23, 1.63, 6.42], [1.08, 12.17, 10.3], [11.02, 4.39, 7.75], [6.29, 5.22, 4.41], [6.07, 2.94, 7.5], [12.87, 9.7, 11.16], [12.72, 5.59, 2.29], [11.62, 12.68, 11.54], [4.5, 9.58, 3.6], [11.34, 12.73, 3.27], [0.02, 7.2, 13.15], [7.08, 7.79, 2.69], [3.33, 4.82, 1.99], [7.39, 11.87, 10.3], [9.13, 9.09, 8.49], [4.45, 2.12, 2.62], [6.27, 8.65, 10.62], [1.41, 2.92, 4.03], [2.11, 11.94, 7.15], [11.57, 1.95, 4.89], [8.57, 6.87, 12.42], [11.63, 10.72, 0.53]], "Pb": [[1.87, 7.09, 7.25], [11.94, 4.91, 9.87], [6.02, 10.41, 9.31], [8.14, 9.94, 6.86], [6.62, 9.95, 3.08], [4.3, 9.48, 5.87], [10.28, 6.33, 6.85], [9.55, 11.9, 9.55], [0.35, 13.05, 8.19], [3.53, 9.81, 1.6], [2.75, 13.09, 5.43], [4.38, 7.5, 10.39], [2.46, 2.78, 2.06], [7.64, 1.41, 12.02], [1.87, 3.38, 6.14], [4.11, 2.45, 8.43], [11.31, 2.12, 7.23], [0.62, 7.72, 11.09], [9.0, 2.2, 2.03], [3.15, 5.97, 0.14], [5.28, 4.16, 11.25], [0.25, 7.75, 2.06], [12.97, 4.97, 0.2], [11.15, 1.42, 10.82]]}}, "density": {"method": "The volume that VASP's r²SCAN+rVV10 gave after the learned potential's quench.", "known_error": "It was 4% from the measured density (root mean square) in 45 oxide glasses and dense films.", "g_per_cm3": 6.7}, "thermal_conductivity": {"method": "Calculated by the harmonic theory of Allen and Feldman, in r²SCAN+rVV10 without spin, by our plane-wave PAW DFT code. That relaxed the cell's atoms again at its volume, to 0.003 eV/Å, and found its force constants by perturbation theory, at 500 eV and Γ. They were interpolated to 4×4×4 wavevectors, with the long-ranged forces of the Born charges. A mode's diffusivity sums its couplings to the others by the heat flux, and we gave that sum's delta function a Gaussian's standard deviation of 0.53 meV, which is four spacings of the lower half of the modes. The modes have Bose–Einstein statistics, and the structure is frozen at every temperature. Anharmonicity, the long free paths of sound waves, any electrons' heat and a film's interfaces are left out.", "known_error": "It usually reads low, and it failed its check on films. For about 55 bulk oxide glasses at room temperature, it gave a median 0.8 of the measured value, and 0.65 to 1.1 for eight in ten. About a quarter of those were measured as diffusivities, which we multiplied by our own heat capacities. For 19 oxide and nitride films the median was 0.8 too, but that range was 0.5 to 1.6, and it predicted the changes between one laboratory's films no better than assuming none. In–Zn and In–Ga–Zn oxides read 0.45 to 0.75, and no oxide of Hf or Zr could be checked. Other temperatures are nearly unchecked, and the cold values can be much lower still, as Si₃N₄'s was at 100 K.", "at_300_k_w_per_m_k": 0.307, "along_x_y_and_z_at_300_k_w_per_m_k": [0.266, 0.32, 0.336], "by_temperature_w_per_m_k": {"100 K": 0.198, "150 K": 0.243, "200 K": 0.274, "250 K": 0.294, "300 K": 0.307, "400 K": 0.323, "500 K": 0.331, "600 K": 0.336}}, "dielectric_response": {"method": "Perturbation theory in r²SCAN+rVV10 by our DFT code, on a shifted 2×2×2 mesh, with the ions' part from the harmonic modes at Γ. One soft mode can dominate that part in a cell.", "known_error": "These weren't themselves checked against measurements. In 356 oxide cells both constants were a median 2% above those of a method in VASP, whose static constant erred by about 25% against measured oxides. That one was 1.6 to 1.8 times too high for five of nine films with much La or Zr, and only 0.4 to 0.6 of the four highest measured constants, those of Nb₂O₅, SrTa₂O₆, LaLuO₃ and a bismuth borate.", "electronic_dielectric_constant": 4.29, "static_dielectric_constant": 13.3, "mean_born_charges_e": {"Ba": 2.7, "Bi": 3.22, "O": -2.4, "Pb": 2.27}}, "run_times": ["r²SCAN+rVV10 relaxation, perturbation theory with a field and Allen–Feldman sums in our DFT code (101 atoms): 2,545 s on 16 vCPUs (AMD EPYC)."]}